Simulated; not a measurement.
{"formula": "CaGa4", "space_group": "I4/mmm", "property": "relaxed structure and formation energy", "method": {"name": "r²SCAN", "program": "dft", "known_error": "On alloys and other crystals with few anions or none in our tests, it missed measured formation enthalpies by 0.05 eV per atom and volumes by 1.5% on average."}, "notes": ["A learned potential took the relaxation's first steps, and DFT finished it. No distortion of lower symmetry was looked for, except any that an order of spins or orbitals brings, so the crystal may be unstable against one.", "The hull is built from a list of measured and predicted phases of these elements, in the same method. Most of those were relaxed by a learned potential and then loosely by DFT, which in a few left the potential's cell as it was.", "The states at the Fermi level are averaged over about 0.1 eV.", "A label such as Ga1 counts that element's sites, in the structure's order.", "The formation energy is relative to fcc Ca and α-Ga."], "structure": {"cell": {"a": 4.32, "c": 10.628}, "sites": [["Ca", "2a", 0, 0, 0], ["Ga", "4d", 0, 0.5, 0.25], ["Ga", "4e", 0, 0, 0.385]], "relaxed_in": "r²SCAN", "before_relaxation": {"source": "a calculated one from the Materials Project", "space_group": "I4/mmm", "cell": {"a": 4.328, "c": 10.627}, "sites": [["Ca", "2a", 0, 0, 0], ["Ga", "4d", 0, 0.5, 0.25], ["Ga", "4e", 0, 0, 0.3847]]}}, "values": {"formation_energy_eV_per_atom": -0.422, "energy_above_hull_meV_per_atom": 0, "cohesive_energy_eV_per_atom": 3.11, "band_gap_eV": 0.0, "states_at_fermi_level_per_eV_per_atom": 0.15, "unenhanced_sommerfeld_coefficient_mJ_per_K2_per_mol_of_atoms": 0.35, "density_g_per_cm3": 5.34, "volume_Å3_per_atom": 19.84, "magnetic_order": "none", "dimensions_of_bonding": 3, "is_polar": false, "nearest_neighbours_Å": {"Ga–Ga": 2.44, "Ca–Ga": 3.29}, "neighbours": {"Ca": "16 Ga (8 at 3.29 and 8 at 3.42 Å)", "Ga1": "8 Ga (4 at 2.59 and 4 at 3.06 Å) and 4 Ca at 3.42 Å [distorted cuboctahedron]", "Ga2": "5 Ga (1 at 2.44 and 4 at 2.59 Å) and 4 Ca at 3.29 Å"}, "lowest_mixture_of_other_formulas": [{"formula": "CaGa5", "space_group": "I4/mmm", "share_of_atoms": 0.686, "formation_energy_eV_per_atom": -0.342, "structure_is_by_analogy": true}, {"formula": "Ca3Ga8", "space_group": "Immm", "share_of_atoms": 0.314, "formation_energy_eV_per_atom": -0.515, "structure_is_from": "the Materials Project"}], "energy_above_that_mixture_meV_per_atom": -26}, "notes_on_the_results": {"notes": ["Another structure of this formula, one built by analogy in space group C2/m, lies 1 meV per atom below the crystal, which counts as a tie, and has nearly the same volume.", "The relaxed crystal is itself among the listed phases, one from the Materials Project, and the Materials Project or the COD lists a sample in its space group.", "No moments survive from a start with parallel spins.", "Its electrons could fill whole bands, but these overlap the next by at least 0.95 eV."]}, "run_times": {"relaxation_and_ground_state": ["r²SCAN single point, 4 runs (5 atoms): from 5 s (864 k-points) to 9 s (400 k-points, light settings) on 4 vCPUs, summing to 28 s.", "r²SCAN relaxation (5 atoms, 400 k-points, 4 steps): 10 s on 4 vCPUs (AMD EPYC 9R45).", "r²SCAN single point with band energies (5 atoms, 512 k-points, bands at 199 k-points): 9 s on 4 vCPUs (Intel Xeon 6975P-C).", "Together these used 3.1 vCPU-minutes."]}}